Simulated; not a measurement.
{"formula": "Y3CoSi3", "space_group": "C2/m", "property": "orbital make-up of the electronic states", "method": {"name": "r²SCAN, with Löwdin's projections of the states", "program": "our DFT code", "known_error": "In our tests on 61 crystals, our DFT code and VASP agreed within 0.05 eV on a centre and 1 point on a share nine times in ten, but another choice of orbitals often changes a share by 10 to 60% of itself, and typically moves a centre by 0.1 eV, or by 0.3 for an early metal's d and 0.7 for a metal's p."}, "notes": ["Our DFT code projects the states on free atoms' orbitals, made orthogonal by Löwdin's method, and our own script averages over energy, so counts and shares are approximate.", "A shell's centre is the mean energy of the middle 80% of its filled states, over all its element's atoms, and its marks are the means around their 10% and 90% points. Its count includes its share of the bonds, so a formally empty shell has one too.", "Energies are from the Fermi level, and states are counted down to −12 eV, or −17 for Y 4d and Si 3p. A shell may have gaps between its marks, so its centre is a mean and needn't be a level. Weight in a distant band can pull a mark far out, and the centre too.", "Densities of states are of both spins, and are converged to about 5%, except beside narrow peaks and in dips. Those at the Fermi level are averaged over about 0.1 eV, so beside a steep edge they take in its tail.", "The rest of the states lies in shells that aren't named, such as most elements' outer s, or in no orbital, as between the atoms. Most metals' empty p shells aren't projected on, so their neighbours' counts and shares take in part of that weight.", "The d shell of Y is wide enough to take in part of the neighbours' states, so its weight in the filled states and at the Fermi level can be too high.", "The remaining notes are on the crystal's structure and ground state.", "r²SCAN puts the magnetic metals Cr, Fe and Co too low in energy beside many of their compounds, so one that has been made can seem unstable, most of all where that element is among its competing phases.", "r²SCAN can give a metal moments that are too large, or that the real one lacks, and can choose the wrong order."], "structure": {"cell": {"a": 10.465, "b": 4.187, "c": 13.505, "beta": 110.97}, "sites": [["Y", "4i", 0.028, 0, 0.3814], ["Y", "4i", 0.1023, 0, 0.9206], ["Y", "4i", 0.2478, 0, 0.2273], ["Co", "4i", 0.2526, 0, 0.5872], ["Si", "4i", 0.3558, 0, 0.4556], ["Si", "4i", 0.3893, 0, 0.9235], ["Si", "4i", 0.4448, 0, 0.7587]], "relaxed_in": "r²SCAN", "starting_structure": "a calculated one from the Open Quantum Materials Database"}, "values": {"filled_shells": {"Y 4d": {"electrons_per_atom": 2.2, "centre_eV": -2.29, "lower_mark_eV": -6.9, "upper_mark_eV": -0.4}, "Co 3d": {"electrons_per_atom": 7.9, "centre_eV": -1.99, "lower_mark_eV": -3.5, "upper_mark_eV": -0.7}, "Si 3p": {"electrons_per_atom": 3.0, "centre_eV": -2.93, "lower_mark_eV": -5.6, "upper_mark_eV": -1.1}}, "states_at_the_fermi_level_per_eV_per_atom": 0.51, "mean_states_per_eV_per_atom_in_ranges_from_the_fermi_level": {"−1.5 to 0 eV": 0.68, "−0.3 to 0 eV": 0.33, "0 to 0.3 eV": 0.49, "0 to 1.5 eV": 0.53}, "shares_at_the_fermi_level_percent": {"Y 4d": 59, "Si 3p": 17, "Co 3d": 16, "the rest": 8}, "states_at_the_fermi_level_per_eV_per_atom_of_its_element": {"Y 4d": 0.71, "Co 3d": 0.58, "Si 3p": 0.2}}, "ground_state": {"method": "r²SCAN", "program": "our DFT code", "energy_above_hull_meV_per_atom": 11, "magnetic_order": "antiferromagnetic"}, "notes_on_the_results": {"notes": ["Within 1.5 eV of the Fermi level the density of states, per eV and atom and averaged over about 0.1 eV, is highest (1.13) at −1.15 eV. It stays above half of that from −1.33 to −0.38 eV. Within 1.5 eV of the Fermi level it is lowest (0.31) at −0.15 eV."]}, "run_times": {"this_property": ["Our DFT code, r²SCAN single point with density of states (28 atoms, 108 k-points, 672-point k-mesh for the density of states, spin-polarised): 3.6 min on 16 vCPUs (AMD EPYC)."]}}